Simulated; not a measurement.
{"formula": "Pt2Te3", "space_group": "R-3m", "property": "optical response and colour of a metal", "method": {"name": "r²SCAN+rVV10", "program": "dft", "known_error": "In our tests on 21 metals, its reflectance near 633 nm missed the measured one by 4 percentage points in the median, but by 19 to 28 in copper, TiN and AuAl₂, and in an earlier test by 38 in VN."}, "notes": ["The spectrum is that of independent particles, without local fields or spin–orbit coupling. The free electrons' damping isn't calculated, but taken as 0.1 eV. The transitions between bands are smeared by 0.1 eV, and their lifetimes, which would smooth peaks and dips, are left out.", "A reflectance is a flat surface's at normal incidence, and the colour is that of its mirror reflection in daylight. They and ε are means over polarisations. The film is free-standing and has that mean ε, and the sunlight is AM1.5G. The sphere is far smaller than the wavelength, and a value for a range is a mean over photon energy. The dip is the lowest clear local minimum from 390 to 750 nm, and its place is only rough.", "Local fields would change ε most for light polarised perpendicular to its layers.", "The lowest plasmon is taken as the first energy at which ε₁ rises through zero with an ε₂ under 2, or under 5 if that zero is sharp. The strongest peak of energy loss can lie far higher. Over 8 eV ε₁ often grazes zero, so the plasmon can be many eV wide, and another zero could have counted. Its energy hasn't been tested against measurement."], "values": {"unscreened_plasma_energy_of_free_electrons_eV": 3.59, "least_unscreened_plasma_energy_over_polarisations_eV": 2.32, "polarisation_of_plasmon_and_onset": "across c", "lowest_plasmon_eV": 19.51, "interband_onset_eV": null, "reflectance_percent": {"450 nm": 56, "550 nm": 67, "633 nm": 66, "650 nm": 65}, "permittivity_at_633_nm": {"ε1": -9.2, "ε2": 30}, "dip_in_reflectance": {"wavelength_nm": 690, "reflectance_percent": 63}, "interband_ε2": {"0.5 eV": 67, "0.75 eV": 59, "1 eV": 58, "1.25 eV": 44, "1.5 eV": 33, "2 eV": 29, "3 eV": 12, "5 eV": 7.6}, "plasmonic_quality_−ε1/ε2_at_633_nm": 0.31, "colour_CIELAB": {"L*": 85, "a*": -2, "b*": 8, "C*": 9}, "sunlight_absorbed_by_an_opaque_piece_percent": 35, "daylight_through_a_10_nm_film_percent": 20, "width_of_hyperbolic_range_eV": 0.0, "absorption_of_a_small_sphere_in_water_um2_per_um3": {"400 to 700 nm": 16, "700 to 1350 nm": 3.6}, "mean_interband_ε2_from_800_to_2500_nm": 52}, "structure": {"cell": {"a": 4.012, "c": 51.652}, "sites": [["Pt", "6c", 0, 0, 0.0513], ["Pt", "6c", 0, 0, 0.1526], ["Te", "6c", 0, 0, 0.2551], ["Te", "6c", 0, 0, 0.3584], ["Te", "6c", 0, 0, 0.4625]], "relaxed_in": "r²SCAN+rVV10", "starting_structure": "a measured one from the Crystallography Open Database"}, "ground_state": {"method": "r²SCAN+rVV10", "program": "dft", "energy_above_hull_meV_per_atom": 0, "magnetic_order": "none"}, "notes_on_the_results": {"notes": ["The free electrons' plasma energy is 3.59 eV (4.1 across c and 2.3 along c). The plasmon is given for light polarised across c, where the crystal conducts best. That polarisation's ε₁ first rises through zero at 0.77 eV, but with an ε₂ of 64 that is too damped to count as a plasmon. The lowest zero that is sharp, or has little loss, is the plasmon at 19.51 eV.", "Up to 8 eV, the mean ε₂ of the transitions between bands has local peaks of 69 at 0.6 eV and 7.6 at 5.0 eV. For light polarised across c, the ε₂ of the transitions between bands is already over 1 at 0.3 eV, the lowest energy that is looked at, so no onset is given. A clear window, in which it stays under 1 just above the plasmon, is looked for only where the plasmon lies under 5 eV.", "At 633 nm, depending on the polarisation, it reflects 67% across c and 64% along c, a contrast of 2 points by the unrounded values.", "Between 0.5 and 5 eV, a small sphere of it in water absorbs with its most prominent peak at 4.28 eV, where its cross-section for each volume is 66 μm² per μm³ and ε is −1.4 + 6.1i for the polarisation that absorbs most. The sphere's plasmon needs ε₁ near −3.5 and a small ε₂.", "From 0.99 eV to 1.72 eV, ε₁ is negative for one polarisation and positive for another, and that is the widest of several such stretches. But to count as hyperbolic it has to be larger in size than ε₂ in both, and no such range is 0.05 eV wide. Within that stretch it comes nearest at 1.20 eV, where ε is −13 + 52i across c and 6.4 + 38i along c."]}, "run_times": {"this_property": ["r²SCAN+rVV10 single point with independent-particle optics (10 atoms, 242 k-points, 87 empty bands): 72 min on 4 vCPUs (Intel Xeon)."]}}